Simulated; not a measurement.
{"formula": "In3UBr7", "space_group": "P1", "property": "orbital make-up of the electronic states", "method": {"name": "r²SCAN+U (U = 1 eV on uranium), with Löwdin's projections of the states", "program": "our DFT code", "known_error": "We haven't tested it with a U on an f shell, and without a U another choice of orbitals often changes a share by 10 to 60% of itself, and typically moves a centre by 0.1 eV, or by 0.3 for an early metal's d and 0.7 for a metal's p."}, "notes": ["Our DFT code projects the states on free atoms' orbitals, made orthogonal by Löwdin's method, and our own script averages over energy, so counts and shares are approximate.", "A shell's centre is the mean energy of the middle 80% of its filled states, over all its element's atoms, and its marks are the means around their 10% and 90% points. Its count includes its share of the bonds, so a formally empty shell has one too.", "Energies are from the valence-band top, and states are counted down to −12 eV, or −17 for In 5s, In 5p, U 6d and Br 4p. A shell may have gaps between its marks, so its centre is a mean and needn't be a level. Weight in a distant band can pull a mark far out, and the centre too.", "The U lowers the filled states of the shell that it acts on and raises the empty ones, so these figures depend on its size.", "In reality the 5f states of U are much changed by spin–orbit coupling and by correlation, which are left out, so their figures are only a rough guide.", "The shares of the highest filled and the lowest empty state are means over any states that are degenerate with them. Those within 0.3 eV can differ, since a flatter band nearby can outweigh that state.", "The rest of the states lies in shells that aren't named, such as most elements' outer s, or in no orbital, as between the atoms. Most metals' empty p shells aren't projected on, so their neighbours' counts and shares take in part of that weight.", "The d shell of U is wide enough to take in part of the neighbours' states, so its weight in the filled states can be too high.", "These states are calculated without spin–orbit coupling, which would split Br 4p and In 5p.", "The remaining notes are on the crystal's structure and ground state.", "The ground state's moments on uranium are the spins alone, without the orbital moments that spin–orbit coupling brings. The real moments on uranium, and their order, may be quite different, or they may vanish.", "In our tests on UO₂, CeO₂ and CeF₃, the gap in r²SCAN+U was about 1 to 3 eV too narrow (against the measured gaps in Chen and Kaltsoyannis, J. Phys. Chem. C 126, 11426, 2022; Lukens et al., Chemical Science, 2023; and Itoh et al., Journal of Luminescence, 2009).", "r²SCAN+U can choose the wrong magnetic order, or give one to a crystal that really has none."], "caution": "The crystal's structure or ground state is in some doubt; see the notes after the results.", "values": {"filled_shells": {"In 5s": {"electrons_per_atom": 1.9, "centre_eV": -2.38, "lower_mark_eV": -4.7, "upper_mark_eV": -0.2}, "In 5p": {"electrons_per_atom": 0.9, "centre_eV": null, "lower_mark_eV": null, "upper_mark_eV": -0.9}, "U 6d": {"electrons_per_atom": 2.2, "centre_eV": null, "lower_mark_eV": null, "upper_mark_eV": -1.8}, "U 5f": {"electrons_per_atom": 2.8, "centre_eV": -1.25, "lower_mark_eV": -2.5, "upper_mark_eV": -0.5}, "Br 4p": {"electrons_per_atom": 5.3, "centre_eV": -2.36, "lower_mark_eV": -3.8, "upper_mark_eV": -1.1}}, "shares_within_0.3_eV_of_the_valence_band_top_percent": {"Br 4p": 43, "In 5s": 43, "U 5f": 7, "In 5p": 4, "U 6d": 1, "the rest": 1}, "shares_within_0.3_eV_of_the_conduction_band_bottom_percent": {"U 5f": 88, "Br 4p": 9, "In 5p": 1, "In 5s": 1, "the rest": 1}, "shares_of_the_highest_filled_state_percent": {"In 5s": 43, "Br 4p": 41, "U 5f": 10, "In 5p": 4, "U 6d": 1, "the rest": 1}, "shares_of_the_lowest_empty_state_percent": {"U 5f": 87, "Br 4p": 9, "In 5p": 2, "In 5s": 1, "the rest": 2}, "other_spins_edge_below_the_valence_band_top_eV": 0.13, "other_spins_edge_above_the_conduction_band_bottom_eV": 1.08, "top_and_bottom_have_opposite_spins": false}, "structure": {"cell": {"a": 7.191, "b": 7.617, "c": 8.222, "alpha": 108.19, "beta": 106.52, "gamma": 99.62}, "sites": [["In", "1a", 0, 0, 0], ["In", "1a", 0.2208, 0.9073, 0.593], ["In", "1a", 0.5515, 0.6579, 0.019], ["U", "1a", 0.6814, 0.3639, 0.4571], ["Br", "1a", 0.058, 0.5841, 0.7637], ["Br", "1a", 0.3598, 0.9679, 0.2775], ["Br", "1a", 0.3648, 0.3494, 0.1254], ["Br", "1a", 0.5713, 0.6984, 0.5958], ["Br", "1a", 0.6074, 0.2827, 0.7481], ["Br", "1a", 0.9, 0.0957, 0.3849], ["Br", "1a", 0.9018, 0.5387, 0.2804]], "relaxed_in": "r²SCAN+U (U = 1 eV on uranium)", "starting_structure": "a calculated one from the Alexandria database"}, "ground_state": {"method": "r²SCAN+U", "program": "our DFT code", "energy_above_hull_meV_per_atom": 70, "magnetic_order": "ferromagnetic", "kind_of_order_is_decided_in_this_method": false}, "repeats": [{"of": "the analysis of the shells", "report": ["Where the record gives no value, any figure that this repeat has for it isn't a value either.", "Our own script projected VASP's r²SCAN+U states of our DFT code's structure on free atoms' orbitals, made orthogonal by Löwdin's method, so counts and shares are approximate.", "VASP can't search for the lowest filling of the f orbitals, so it was started from the one that our DFT code found, and kept that.", "Filled states per atom, of the shells that this analysis covers, with their centre, and in brackets their mean energies around the 10% and the 90% mark: In 5s, 1.9 electrons at −2.37 eV (−4.67 to −0.25); In 5p, 0.8 electrons at −4.07 eV (−14.51 to −0.95); U 6d, 2.2 electrons at −4.56 eV (−14.58 to −1.81); U 5f, 2.8 electrons at −1.19 eV (−2.49 to −0.50); Br 4p, 5.3 electrons at −2.37 eV (−3.86 to −1.06).", "Energies are from the valence-band top, and states are counted down to −12 eV, or −17 for In 5s, In 5p, U 6d and Br 4p. A shell may have gaps between its marks, and a little weight in a distant band can pull either one far out. The d shell of U is wide enough to take in part of its neighbours' states, so its count can be too high.", "In reality the 5f states of U are much changed by spin–orbit coupling and by correlation, which are left out, so their figures are only a rough guide.", "VASP's U acts on other orbitals than our DFT code's. In our tests on eleven crystals it gave the metal's d states 1 to 9 percentage points more of the valence edge, and in one the lowest empty state was another band's. It put the d states' centre up to 0.4 eV higher in the five where that was compared, and in two of those the anion's p centre 0.3 to 0.6 eV lower."]}, {"of": "the analysis of the band edges", "report": ["Where the record gives no value, any figure that this repeat has for it isn't a value either.", "Our own script projected VASP's r²SCAN+U states of our DFT code's structure on free atoms' orbitals, made orthogonal by Löwdin's method, so counts and shares are approximate.", "VASP can't search for the lowest filling of the f orbitals, so it was started from the one that our DFT code found, and kept that.", "States within 0.3 eV of the valence-band top: 43% In 5s, 43% Br 4p, 8% U 5f, 3% In 5p and 1% U 6d. The highest filled state itself is 43% In 5s, 40% Br 4p, 11% U 5f, 4% In 5p and 1% U 6d.", "States within 0.3 eV of the conduction-band bottom: 88% U 5f, 9% Br 4p, 1% In 5p and 1% In 5s. The lowest empty state itself is 87% U 5f, 9% Br 4p and 2% In 5p.", "The analysis covers only In 5s, In 5p, U 6d, U 5f and Br 4p, so any other shell, such as the s of U, counts among the other orbitals, however large its part.", "The other spin's edge lies 0.13 eV below the top and 1.10 eV above the bottom. The top and the bottom have the same spin.", "In reality the 5f states of U are much changed by spin–orbit coupling and by correlation, which are left out, so their figures are only a rough guide.", "VASP's U acts on other orbitals than our DFT code's. In our tests on eleven crystals it gave the metal's d states 1 to 9 percentage points more of the valence edge, and in one the lowest empty state was another band's. It put the d states' centre up to 0.4 eV higher in the five where that was compared, and in two of those the anion's p centre 0.3 to 0.6 eV lower."]}], "notes_on_the_results": {"notes": ["Part of In 5p lies far down, among the s bands, which pull its lower mark down to −14.5 eV, and can pull its centre too, which comes out at −4.14 eV, so neither is given as a value.", "Part of U 6d lies far down, among the s bands, which pull its lower mark down to −14.6 eV, and can pull its centre too, which comes out at −4.62 eV, so neither is given as a value.", "The remaining notes are on the crystal's structure and ground state.", "The crystal's relaxation moved far from the starting structure.", "The crystal's relaxation began in space group Cm with 11 atoms in the primitive cell, and didn't keep that symmetry.", "The magnetic order is undecided, since the lowest states are too close to rank with confidence. The spins lie 7.2 Å or more apart and hardly couple, so they would be paramagnetic at all but the lowest temperatures.", "The gap depends on the order: in r²SCAN+U and on the same k-points, another state, with opposed spins and no net moment, has a gap that is 0.10 eV wider.", "The electrons with a U may settle in several states, and this is the lowest that a search found in this cell. An order of f orbitals can distort a crystal far more here than it really does."]}, "run_times": {"this_property": ["Our DFT code, r²SCAN+U single point with density of states (11 atoms, 100 k-points, 576-point k-mesh for the density of states, spin-polarised): 5.0 min on 16 vCPUs (Intel Xeon)."]}}